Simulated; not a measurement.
{"formula": "BaCa2P2", "space_group": "P-3m1", "property": "surface energy and band edges", "of": {"face": "(1 0 -1 0)", "termination": "half a plane of Ba, with CaP at 1.37 Å beneath it as cut"}, "method": {"name": "r²SCAN+rVV10 on a slab, with HSE06 for the band edges that are marked so", "program": "dft", "known_error": "In our tests on ten faces, ionisation energies were on average 0.4 eV off in HSE06 and 0.8 in r²SCAN, and up to 1.1 and 1.7 too low (MgO), and seven faces' affinities 0.3 and 0.4 eV off on average, and up to 0.9 and 1.2; the surface energy is untested."}, "notes": ["The band edges are the crystal's own, and leave out the face's states in the gap.", "The cut leaves half of one plane on each side, and a face that ends in a whole plane can have very different values.", "The cut breaks 8.1 Ba–P (3.40 Å) and 5.4 Ca–P (2.86 Å) bonds per nm², for the two new faces together.", "The slab is bare and stoichiometric. A learned potential (PET-OMat) chose its cut and starting positions, from which r²SCAN+rVV10 relaxed it, with its middle held. A reconstruction may have been missed.", "The remaining notes are on the crystal's structure and ground state.", "The gap in r²SCAN+rVV10 is typically 20 to 30% too narrow, by our tests."], "values": {"surface_energy_J_per_m2": 0.9, "ionisation_energy_eV": 3.12, "electron_affinity_eV": 1.35, "ionisation_energy_hse06_eV": 3.27, "electron_affinity_hse06_eV": 1.11, "gap_at_face_eV": 1.54, "filled_surface_states_above_valence_top_eV": 0.23, "tensile_surface_stress_averaged_over_directions_N_per_m": -0.1, "outer_atoms_move_out_from_slab_middle_A": {"Ba": -0.31}}, "structure": {"cell": {"a": 4.752, "c": 7.807}, "sites": [["Ba", "1a", 0, 0, 0], ["Ca", "2d", "1/3", "2/3", 0.3622], ["P", "2d", "1/3", "2/3", 0.7418]], "relaxed_in": "r²SCAN+rVV10", "starting_structure": "a calculated one, made by putting other elements into a structure from the Materials Project or the Crystallography Open Database and relaxing it with the learned potential PET-OMat", "slab": {"atoms": 60, "thickness_A": 24.7, "surface_cell": {"a": 7.81, "b": 9.5, "gamma": 90.0}}}, "ground_state": {"method": "r²SCAN+rVV10", "program": "dft", "energy_above_hull_meV_per_atom": 0, "magnetic_order": "none"}, "run_times": {"this_property": ["The learned potential PET-OMat, first guess at the structure, which DFT may not use (5 atoms): 9 s on 4 vCPUs (Intel Xeon).", "The learned potential PET-OMat, screening and relaxations of candidate slabs, 3 runs (at most 128 atoms): from 24 s (1 face) to 3.3 min (12 faces) on 16 vCPUs (AMD EPYC), summing to 4.3 min.", "r²SCAN+rVV10 relaxation in a fixed cell (20 atoms, 8 k-points, cell with vacuum, 4 steps): 17 s on 16 vCPUs (Intel Xeon).", "r²SCAN+rVV10 relaxation in a fixed cell (10 atoms, 16 k-points, cell with vacuum, 5 steps): 7 s on 4 vCPUs (Intel Xeon 6975P-C).", "r²SCAN+rVV10 single point (20 atoms, 15 k-points, cell with vacuum): 7 s on 16 vCPUs (AMD EPYC).", "r²SCAN+rVV10 single point, 3 runs: from 3 s (5 atoms, 100 k-points) to 6 s (10 atoms, 25 k-points, cell with vacuum) on 4 vCPUs (Intel Xeon 6975P-C), summing to 14 s.", "r²SCAN+rVV10 relaxation in a fixed cell, 4 runs (cell with vacuum): from 8 s (15 atoms, 16 k-points, 2 steps) to 57 s (60 atoms, 6 k-points, 4 steps) on 16 vCPUs (AMD EPYC), summing to 1.9 min.", "r²SCAN+rVV10 single point, 4 runs (cell with vacuum): from 12 s (30 atoms, 15 k-points) to 22 s (60 atoms, 9 k-points) on 16 vCPUs (AMD EPYC), summing to 64 s.", "r²SCAN+rVV10 single point, 4 runs: from 6 s (10 atoms, 9 k-points, cell with vacuum) to 20 s (20 atoms, 9 k-points, cell with vacuum) on 4 vCPUs (AMD EPYC), summing to 62 s.", "r²SCAN+rVV10 single point with band energies, 3 runs (cell with vacuum): from 6 s (15 atoms, 25 k-points, bands at 12 k-points) to 61 s (60 atoms, 9 k-points, bands at 14 k-points) on 16 vCPUs (AMD EPYC), summing to 1.7 min.", "r²SCAN+rVV10 single point with band energies (5 atoms, 75 k-points, bands at 1 k-point): 4 s on 4 vCPUs (AMD EPYC).", "HSE06 single point with band energies (5 atoms, 75 k-points, bands at 3 k-points): 8 s on 16 vCPUs (Intel Xeon).", "HSE06 single point, 3 runs (cell with vacuum): from 8 s (10 atoms, 9 k-points) to 72 s (40 atoms, 4 k-points) on 16 vCPUs (AMD EPYC), summing to 1.8 min.", "Together these used 3.1 vCPU-hours.", "These runs were for 3 cuts of its faces together."]}}